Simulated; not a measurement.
{"material": "amorphous HfZnO₃ on 4H-SiC", "family": "amorphous insulators on GaN and silicon carbide", "design": {"channel": "4H-SiC", "host": "Hf", "guest": "Zn", "share": 0.5, "nitrogen": 0}, "what": "one periodic stack of amorphous HfZnO₃ and 4H-SiC(0001), with two interfaces", "formula": "Hf21Zn21C120H24O75Si120", "method": "Quenched from the melt with the learned potential PET-MAD, and partly relaxed in r²SCAN with the channel's inner planes held. The barriers use this stack's line-up, HSE06 edges for the channel, and dielectric-dependent PBE0 edges for the vibrating glass. The channel is two mirrored halves, whose backs are capped with hydrogen and face each other across a gap.", "check_against_measurements": {"summary": "Barriers for holes were compared with 18 photoemission values from three groups, mostly of simple oxides on GaN. A change of insulator within one group's values was 0.63 eV off, against 1.03 eV for predicting no change, but among the metal oxides alone it was hardly better than predicting no change. Barriers for electrons failed the same check (1.6 eV off, no better than no change), and oxynitrides, the interface's own dipole and the other properties are unchecked.", "properties": {"barrier for holes": {"bar": "missed, with an error in a change of 0.63 eV, where 0.5 was allowed and predicting no change gives 1.03", "least_change_taken_as_resolved": "0.65 eV"}}, "failed": {"barrier for electrons": "an error in a change of 1.63 eV, against a bar of 0.50 and 1.60 for predicting no change"}}, "known_limit": "Against 12 measured cases on GaN and SiC, ten of this method's conduction edges were within about 0.8 eV, as often high as low. MgO's was about 3 eV too low, and that of an oxide of Al and Ti 1.5 eV too high. So a change in the barrier for electrons between insulators was no better than predicting none.", "caveats": ["By our own rule, a cell is partly crystallised if its cations' strongest Bragg peak is over half a perfect crystal's. Glassy ones have 0.15 to 0.4 of it, and some lie between.", "The hybrid's gaps of these glasses can miss those of real films by about 2 eV either way. Silica's is 9.9 eV against a measured 8.9 (Afanas'ev and Stesmans, 2000), and MgO's barriers on GaN are 2.3 eV for holes and 0.1 for electrons, against a measured 1.2 and 2.8 (Supardan and colleagues, 2019)."], "against_photoemission": "This very pair wasn't compared. In the check's Al₂Hf₂O₇ on 4H-SiC, the insulator's conduction edge over the channel's valence edge is 0.24 eV below one group's measured value, and the barrier for holes is 1.01 eV above one group's measured value. In the check's HfO₂ on 4H-SiC, the insulator's conduction edge over the channel's valence edge is 0.23 eV above one group's measured value, and the barrier for holes is 0.57 eV above one group's measured value. This design may miss by another amount.", "quench_ps": 14.4, "partly_crystallised": false, "strongest_bragg_peak_of_the_cations": 0.253, "barriers_ev": {"electrons": 0.149, "holes": 1.724}, "r2scan_gap_at_one_k_point_ev": 2.851, "largest_force_left_ev_angstrom": 0.172, "structure_from_learned_potential": {"lattice_angstrom": [[9.228, 5.328, 0.0], [-9.228, 5.328, 0.0], [0.0, 0.0, 44.486]], "sites_fractional": [["Si", 0.0041, 0.5056, 0.6164], ["Si", 0.1668, 0.8375, 0.6144], ["Si", 0.9979, 0.0003, 0.617], ["Si", 0.1661, 0.3335, 0.6164], ["Si", 0.3332, 0.6713, 0.6174], ["Si", 0.3318, 0.1661, 0.614], ["Si", 0.4977, 0.5009, 0.6166], ["Si", 0.6667, 0.8377, 0.6184], ["Si", 0.5022, 0.004, 0.6146], ["Si", 0.671, 0.3363, 0.6149], ["Si", 0.8337, 0.6694, 0.617], ["Si", 0.8362, 0.1708, 0.6162], ["C", 0.1683, 0.6704, 0.6019], ["C", 0.3347, 0.002, 0.6008], ["C", 0.1649, 0.1666, 0.6018], ["C", 0.3328, 0.5031, 0.603], ["C", 0.5005, 0.8352, 0.6027], ["C", 0.5014, 0.3355, 0.6023], ["C", 0.6652, 0.669, 0.6035], ["C", 0.8329, 0.0019, 0.6029], ["C", 0.6694, 0.1698, 0.6014], ["C", 0.836, 0.5036, 0.6022], ["C", 0.9987, 0.8353, 0.602], ["C", 0.0018, 0.3374, 0.6024], ["Si", 0.1669, 0.6669, 0.5594], ["Si", 0.3335, 0.0001, 0.5587], ["Si", 0.1657, 0.1663, 0.5594], ["Si", 0.3333, 0.5008, 0.5599], ["Si", 0.5002, 0.8332, 0.5598], ["Si", 0.5004, 0.3341, 0.5593], ["Si", 0.6662, 0.6673, 0.5602], ["Si", 0.8331, 1.0, 0.5599], ["Si", 0.6674, 0.1672, 0.5591], ["Si", 0.834, 0.5008, 0.5595], ["Si", 0.9993, 0.8336, 0.5595], ["Si", 0.0003, 0.3341, 0.5597], ["C", 0.1667, 0.5, 0.5454], ["C", 0.3333, 0.8333, 0.5454], ["C", 0.1667, 1.0, 0.5454], ["C", 0.3333, 0.3333, 0.5454], ["C", 0.5, 0.6667, 0.5454], ["C", 0.5, 0.1667, 0.5454], ["C", 0.6667, 0.5, 0.5454], ["C", 0.8333, 0.8333, 0.5454], ["C", 0.6667, 1.0, 0.5454], ["C", 0.8333, 0.3333, 0.5454], ["C", 0.0, 0.6667, 0.5454], ["C", 0.0, 0.1667, 0.5454], ["Si", 0.1667, 0.5, 0.5028], ["Si", 0.3333, 0.8333, 0.5028], ["Si", 0.1667, 1.0, 0.5028], ["Si", 0.3333, 0.3333, 0.5028], ["Si", 0.5, 0.6667, 0.5028], ["Si", 0.5, 0.1667, 0.5028], ["Si", 0.6667, 0.5, 0.5028], ["Si", 0.8333, 0.8333, 0.5028], ["Si", 0.6667, 1.0, 0.5028], ["Si", 0.8333, 0.3333, 0.5028], ["Si", 0.0, 0.6667, 0.5028], ["Si", 0.0, 0.1667, 0.5028], ["C", 0.1667, 0.6667, 0.4886], ["C", 0.3333, 0.0, 0.4886], ["C", 0.1667, 0.1667, 0.4886], ["C", 0.3333, 0.5, 0.4886], ["C", 0.5, 0.8333, 0.4886], ["C", 0.5, 0.3333, 0.4886], ["C", 0.6667, 0.6667, 0.4886], ["C", 0.8333, 0.0, 0.4886], ["C", 0.6667, 0.1667, 0.4886], ["C", 0.8333, 0.5, 0.4886], ["C", 0.0, 0.8333, 0.4886], ["C", 0.0, 0.3333, 0.4886], ["Si", 0.1667, 0.6667, 0.4462], ["Si", 0.3333, 0.0, 0.4462], ["Si", 0.1667, 0.1667, 0.4462], ["Si", 0.3333, 0.5, 0.4462], ["Si", 0.5, 0.8333, 0.4462], ["Si", 0.5, 0.3333, 0.4462], ["Si", 0.6667, 0.6667, 0.4462], ["Si", 0.8333, 0.0, 0.4462], ["Si", 0.6667, 0.1667, 0.4462], ["Si", 0.8333, 0.5, 0.4462], ["Si", 0.0, 0.8333, 0.4462], ["Si", 0.0, 0.3333, 0.4462], ["C", 1.0, 0.5, 0.4322], ["C", 0.1667, 0.8333, 0.4322], ["C", 0.0, 0.0, 0.4322], ["C", 0.1667, 0.3333, 0.4322], ["C", 0.3333, 0.6667, 0.4322], ["C", 0.3333, 0.1667, 0.4322], ["C", 0.5, 0.5, 0.4322], ["C", 0.6667, 0.8333, 0.4322], ["C", 0.5, 1.0, 0.4322], ["C", 0.6667, 0.3333, 0.4322], ["C", 0.8333, 0.6667, 0.4322], ["C", 0.8333, 0.1667, 0.4322], ["Si", 1.0, 0.5, 0.3896], ["Si", 0.1667, 0.8333, 0.3896], ["Si", 0.0, 0.0, 0.3896], ["Si", 0.1667, 0.3333, 0.3896], ["Si", 0.3333, 0.6667, 0.3896], ["Si", 0.3333, 0.1667, 0.3896], ["Si", 0.5, 0.5, 0.3896], ["Si", 0.6667, 0.8333, 0.3896], ["Si", 0.5, 1.0, 0.3896], ["Si", 0.6667, 0.3333, 0.3896], ["Si", 0.8333, 0.6667, 0.3896], ["Si", 0.8333, 0.1667, 0.3896], ["C", 0.1667, 0.6667, 0.3754], ["C", 0.3333, 0.0, 0.3754], ["C", 0.1667, 0.1667, 0.3754], ["C", 0.3333, 0.5, 0.3754], ["C", 0.5, 0.8333, 0.3754], ["C", 0.5, 0.3333, 0.3754], ["C", 0.6667, 0.6667, 0.3754], ["C", 0.8333, 0.0, 0.3754], ["C", 0.6667, 0.1667, 0.3754], ["C", 0.8333, 0.5, 0.3754], ["C", 0.0, 0.8333, 0.3754], ["C", 0.0, 0.3333, 0.3754], ["H", 0.1667, 0.6667, 0.3514], ["H", 0.3333, 0.0, 0.3514], ["H", 0.1667, 0.1667, 0.3514], ["H", 0.3333, 0.5, 0.3514], ["H", 0.5, 0.8333, 0.3514], ["H", 0.5, 0.3333, 0.3514], ["H", 0.6667, 0.6667, 0.3514], ["H", 0.8333, 0.0, 0.3514], ["H", 0.6667, 0.1667, 0.3514], ["H", 0.8333, 0.5, 0.3514], ["H", 0.0, 0.8333, 0.3514], ["H", 0.0, 0.3333, 0.3514], ["Si", 0.9986, 0.5051, 0.001], ["Si", 0.1686, 0.8362, 0.9989], ["Si", 0.9986, 0.0018, 0.0009], ["Si", 0.1677, 0.3377, 0.0016], ["Si", 0.3338, 0.6695, 0.9999], ["Si", 0.3351, 0.1691, 0.9996], ["Si", 0.5022, 0.5045, 0.9987], ["Si", 0.6661, 0.835, 0.9992], ["Si", 0.4984, 0.002, 0.999], ["Si", 0.6656, 0.3343, 0.9987], ["Si", 0.833, 0.6739, 0.0001], ["Si", 0.8314, 0.1671, 0.0007], ["C", 0.1672, 0.6695, 0.014], ["C", 0.3338, 0.0028, 0.0138], ["C", 0.1683, 0.1698, 0.0141], ["C", 0.3358, 0.5031, 0.014], ["C", 0.5002, 0.8368, 0.0134], ["C", 0.5009, 0.3367, 0.013], ["C", 0.6653, 0.6691, 0.0142], ["C", 0.8315, 0.0011, 0.0143], ["C", 0.665, 0.1685, 0.0137], ["C", 0.8304, 0.503, 0.0136], ["C", 0.0018, 0.836, 0.014], ["C", 0.9991, 0.3358, 0.0141], ["Si", 0.1669, 0.6675, 0.0565], ["Si", 0.3334, 0.0004, 0.0563], ["Si", 0.1673, 0.1671, 0.0566], ["Si", 0.3343, 0.5007, 0.0566], ["Si", 0.5001, 0.8342, 0.0562], ["Si", 0.5004, 0.3341, 0.0561], ["Si", 0.6661, 0.6669, 0.0565], ["Si", 0.8326, 0.9998, 0.0566], ["Si", 0.666, 0.1669, 0.0564], ["Si", 0.8323, 0.5003, 0.0564], ["Si", 0.0005, 0.8336, 0.0564], ["Si", 0.9998, 0.3337, 0.0568], ["C", 0.1667, 0.5, 0.0706], ["C", 0.3333, 0.8333, 0.0706], ["C", 0.1667, 1.0, 0.0706], ["C", 0.3333, 0.3333, 0.0706], ["C", 0.5, 0.6667, 0.0706], ["C", 0.5, 0.1667, 0.0706], ["C", 0.6667, 0.5, 0.0706], ["C", 0.8333, 0.8333, 0.0706], ["C", 0.6667, 1.0, 0.0706], ["C", 0.8333, 0.3333, 0.0706], ["C", 0.0, 0.6667, 0.0706], ["C", 0.0, 0.1667, 0.0706], ["Si", 0.1667, 0.5, 0.1132], ["Si", 0.3333, 0.8333, 0.1132], ["Si", 0.1667, 1.0, 0.1132], ["Si", 0.3333, 0.3333, 0.1132], ["Si", 0.5, 0.6667, 0.1132], ["Si", 0.5, 0.1667, 0.1132], ["Si", 0.6667, 0.5, 0.1132], ["Si", 0.8333, 0.8333, 0.1132], ["Si", 0.6667, 1.0, 0.1132], ["Si", 0.8333, 0.3333, 0.1132], ["Si", 0.0, 0.6667, 0.1132], ["Si", 0.0, 0.1667, 0.1132], ["C", 0.1667, 0.6667, 0.1274], ["C", 0.3333, 0.0, 0.1274], ["C", 0.1667, 0.1667, 0.1274], ["C", 0.3333, 0.5, 0.1274], ["C", 0.5, 0.8333, 0.1274], ["C", 0.5, 0.3333, 0.1274], ["C", 0.6667, 0.6667, 0.1274], ["C", 0.8333, 0.0, 0.1274], ["C", 0.6667, 0.1667, 0.1274], ["C", 0.8333, 0.5, 0.1274], ["C", 0.0, 0.8333, 0.1274], ["C", 0.0, 0.3333, 0.1274], ["Si", 0.1667, 0.6667, 0.1698], ["Si", 0.3333, 0.0, 0.1698], ["Si", 0.1667, 0.1667, 0.1698], ["Si", 0.3333, 0.5, 0.1698], ["Si", 0.5, 0.8333, 0.1698], ["Si", 0.5, 0.3333, 0.1698], ["Si", 0.6667, 0.6667, 0.1698], ["Si", 0.8333, 0.0, 0.1698], ["Si", 0.6667, 0.1667, 0.1698], ["Si", 0.8333, 0.5, 0.1698], ["Si", 0.0, 0.8333, 0.1698], ["Si", 0.0, 0.3333, 0.1698], ["C", 1.0, 0.5, 0.1838], ["C", 0.1667, 0.8333, 0.1838], ["C", 0.0, 0.0, 0.1838], ["C", 0.1667, 0.3333, 0.1838], ["C", 0.3333, 0.6667, 0.1838], ["C", 0.3333, 0.1667, 0.1838], ["C", 0.5, 0.5, 0.1838], ["C", 0.6667, 0.8333, 0.1838], ["C", 0.5, 1.0, 0.1838], ["C", 0.6667, 0.3333, 0.1838], ["C", 0.8333, 0.6667, 0.1838], ["C", 0.8333, 0.1667, 0.1838], ["Si", 1.0, 0.5, 0.2264], ["Si", 0.1667, 0.8333, 0.2264], ["Si", 0.0, 0.0, 0.2264], ["Si", 0.1667, 0.3333, 0.2264], ["Si", 0.3333, 0.6667, 0.2264], ["Si", 0.3333, 0.1667, 0.2264], ["Si", 0.5, 0.5, 0.2264], ["Si", 0.6667, 0.8333, 0.2264], ["Si", 0.5, 1.0, 0.2264], ["Si", 0.6667, 0.3333, 0.2264], ["Si", 0.8333, 0.6667, 0.2264], ["Si", 0.8333, 0.1667, 0.2264], ["C", 0.1667, 0.6667, 0.2406], ["C", 0.3333, 0.0, 0.2406], ["C", 0.1667, 0.1667, 0.2406], ["C", 0.3333, 0.5, 0.2406], ["C", 0.5, 0.8333, 0.2406], ["C", 0.5, 0.3333, 0.2406], ["C", 0.6667, 0.6667, 0.2406], ["C", 0.8333, 0.0, 0.2406], ["C", 0.6667, 0.1667, 0.2406], ["C", 0.8333, 0.5, 0.2406], ["C", 0.0, 0.8333, 0.2406], ["C", 0.0, 0.3333, 0.2406], ["H", 0.1667, 0.6667, 0.2646], ["H", 0.3333, 0.0, 0.2646], ["H", 0.1667, 0.1667, 0.2646], ["H", 0.3333, 0.5, 0.2646], ["H", 0.5, 0.8333, 0.2646], ["H", 0.5, 0.3333, 0.2646], ["H", 0.6667, 0.6667, 0.2646], ["H", 0.8333, 0.0, 0.2646], ["H", 0.6667, 0.1667, 0.2646], ["H", 0.8333, 0.5, 0.2646], ["H", 0.0, 0.8333, 0.2646], ["H", 0.0, 0.3333, 0.2646], ["O", 0.6642, 0.849, 0.6556], ["Zn", 0.8297, 0.4312, 0.8151], ["O", 0.4813, 0.3968, 0.7608], ["O", 0.0152, 0.5168, 0.6537], ["O", 0.9081, 0.332, 0.841], ["O", 0.1362, 0.4767, 0.9127], ["O", 0.8432, 0.18, 0.6531], ["Hf", 0.6924, 0.7079, 0.9308], ["O", 0.7593, 0.1545, 0.7856], ["Zn", 0.6686, 0.4885, 0.6749], ["O", 0.561, 0.9144, 0.7657], ["O", 0.8287, 0.6828, 0.9633], ["Hf", 0.315, 0.9624, 0.9289], ["O", 0.4655, 0.7374, 0.85], ["O", 0.9899, 0.5059, 0.9642], ["O", 0.8286, 0.6366, 0.7626], ["O", 0.7396, 0.8796, 0.8217], ["Hf", 0.673, 0.1407, 0.9307], ["O", 0.3216, 0.6153, 0.7738], ["Zn", 0.504, 0.1626, 0.6726], ["Zn", 0.0261, 0.7705, 0.8433], ["O", 0.5424, 0.5809, 0.8198], ["O", 0.173, 0.3257, 0.6529], ["Hf", 0.5162, 0.3523, 0.9243], ["O", 0.507, 0.3759, 0.8779], ["Hf", 0.6662, 0.8987, 0.8694], ["Zn", 0.4841, 0.2287, 0.8507], ["O", 0.1481, 0.747, 0.7641], ["Zn", 0.9911, 0.3467, 0.9436], ["O", 0.6219, 0.9752, 0.9051], ["O", 0.8576, 0.4127, 0.7149], ["Hf", 0.3552, 0.8064, 0.7445], ["O", 0.7431, 0.0936, 0.7131], ["O", 0.8457, 0.6207, 0.827], ["O", 0.3337, 0.4508, 0.7116], ["O", 0.3712, 0.0066, 0.7595], ["O", 0.0416, 0.1797, 0.8127], ["O", 0.4982, 0.6236, 0.9043], ["O", 0.9924, 0.9949, 0.6542], ["O", 0.3377, 0.1716, 0.9621], ["Zn", 0.4976, 0.6228, 0.6925], ["Zn", 0.6332, 0.5721, 0.7451], ["Hf", 0.5141, 0.7497, 0.8002], ["O", 0.8267, 0.1708, 0.9637], ["O", 0.5076, 0.0142, 0.6515], ["O", 0.6061, 0.0221, 0.838], ["Zn", 0.1557, 0.9265, 0.7661], ["O", 0.3622, 0.0465, 0.8293], ["Hf", 0.8467, 0.1331, 0.8228], ["O", 0.7086, 0.5318, 0.9171], ["O", 0.3141, 0.86, 0.8927], ["O", 0.1559, 0.6995, 0.837], ["O", 0.3236, 0.3418, 0.9189], ["O", 0.8284, 0.6626, 0.6535], ["Hf", 0.9674, 0.5945, 0.7418], ["Zn", 0.8463, 0.5223, 0.9428], ["O", 0.3289, 0.1593, 0.6511], ["O", 0.0322, 0.1799, 0.9077], ["Zn", 0.8682, 0.7806, 0.6916], ["Hf", 0.3535, 0.8618, 0.8486], ["O", 0.1681, 0.844, 0.6513], ["Hf", 0.4184, 0.4898, 0.8586], ["O", 0.5062, 0.5098, 0.9608], ["Zn", 0.518, 0.4001, 0.8023], ["O", 0.4944, 0.2944, 0.6996], ["O", 0.3273, 0.8751, 0.703], ["O", 0.5026, 0.161, 0.9138], ["O", 0.4979, 0.0091, 0.9617], ["Hf", 0.3204, 0.5249, 0.932], ["O", 0.6155, 0.2918, 0.8144], ["Zn", 0.15, 0.6139, 0.7977], ["O", 0.1732, 0.014, 0.9129], ["Zn", 0.1509, 0.9856, 0.6757], ["O", 0.4857, 0.4842, 0.6543], ["O", 0.79, 0.8336, 0.8952], ["O", 0.2133, 0.1289, 0.708], ["Zn", 0.0568, 0.1131, 0.736], ["O", 0.0168, 0.7323, 0.7046], ["O", 0.001, 0.0114, 0.9647], ["Hf", 0.5373, 0.0739, 0.7932], ["O", 0.6795, 0.3353, 0.6526], ["O", 0.3292, 0.6839, 0.6547], ["O", 0.2207, 0.1351, 0.7685], ["O", 0.655, 0.7385, 0.7692], ["O", 0.1694, 0.6013, 0.7214], ["Zn", 0.695, 0.8991, 0.7357], ["O", 0.0256, 0.2724, 0.7425], ["Hf", 0.1734, 0.1077, 0.8163], ["Zn", 0.9868, 0.9964, 0.8848], ["O", 0.8638, 0.0872, 0.8661], ["O", 0.6742, 0.6222, 0.7043], ["O", 0.8436, 0.304, 0.9094], ["O", 0.0103, 0.9035, 0.7948], ["O", 0.8852, 0.9441, 0.716], ["Hf", 0.4199, 0.2098, 0.7414], ["O", 0.5031, 0.7774, 0.715], ["O", 0.3872, 0.8452, 0.8032], ["O", 0.3454, 0.3, 0.8296], ["O", 0.663, 0.3302, 0.961], ["O", 0.0795, 0.9657, 0.8516], ["Hf", 0.0125, 0.324, 0.8797], ["O", 0.9551, 0.4631, 0.7776], ["O", 0.1839, 0.8422, 0.9625], ["O", 0.6685, 0.827, 0.9626], ["O", 0.3355, 0.6623, 0.9634], ["O", 0.2137, 0.4206, 0.8613], ["Hf", 0.1658, 0.6949, 0.6823], ["Zn", 0.2076, 0.4559, 0.743], ["Hf", 0.8179, 0.2455, 0.7437], ["O", 0.1675, 0.342, 0.9641], ["Hf", 0.8096, 0.7476, 0.7995], ["O", 0.6094, 0.2244, 0.754], ["Zn", 0.8585, 0.3436, 0.6748], ["Hf", 0.153, 0.1552, 0.9378], ["Zn", 0.834, 0.0265, 0.6794], ["Zn", 0.5013, 0.8695, 0.6775], ["Hf", 0.3102, 0.3123, 0.6809]]}, "structure_after_r2scan": {"lattice_angstrom": [[9.228, 5.328, 0.0], [-9.228, 5.328, 0.0], [0.0, 0.0, 44.486]], "sites_fractional": [["Si", 0.0039, 0.5036, 0.6163], ["Si", 0.1667, 0.8342, 0.6148], ["Si", 0.9983, 0.9985, 0.6167], ["Si", 0.1662, 0.3312, 0.6165], ["Si", 0.3332, 0.6676, 0.6175], ["Si", 0.3316, 0.1638, 0.6137], ["Si", 0.497, 0.4975, 0.6162], ["Si", 0.6656, 0.8343, 0.6188], ["Si", 0.5015, 0.9998, 0.6154], ["Si", 0.6712, 0.3342, 0.6147], ["Si", 0.8333, 0.667, 0.6172], ["Si", 0.8357, 0.1673, 0.6164], ["C", 0.1685, 0.6682, 0.602], ["C", 0.3346, 0.9992, 0.6011], ["C", 0.1649, 0.1649, 0.6016], ["C", 0.3324, 0.5003, 0.6027], ["C", 0.5002, 0.8325, 0.6029], ["C", 0.5013, 0.333, 0.602], ["C", 0.6649, 0.6666, 0.6036], ["C", 0.8324, 0.999, 0.6029], ["C", 0.6685, 0.1666, 0.6017], ["C", 0.836, 0.5019, 0.6021], ["C", 0.9991, 0.8332, 0.6021], ["C", 0.0013, 0.3348, 0.6025], ["Si", 0.167, 0.6667, 0.5595], ["Si", 0.3335, 0.9995, 0.559], ["Si", 0.1657, 0.166, 0.5594], ["Si", 0.3331, 0.5004, 0.5599], ["Si", 0.5001, 0.8328, 0.56], ["Si", 0.5004, 0.3336, 0.5593], ["Si", 0.6662, 0.667, 0.5603], ["Si", 0.8328, 0.9995, 0.56], ["Si", 0.6672, 0.1665, 0.5593], ["Si", 0.8341, 0.5006, 0.5596], ["Si", 0.9994, 0.8332, 0.5596], ["Si", 0.0003, 0.3336, 0.5598], ["C", 0.1667, 0.5, 0.5454], ["C", 0.3333, 0.8333, 0.5454], ["C", 0.1667, 1.0, 0.5454], ["C", 0.3333, 0.3333, 0.5454], ["C", 0.5, 0.6667, 0.5454], ["C", 0.5, 0.1667, 0.5454], ["C", 0.6667, 0.5, 0.5454], ["C", 0.8333, 0.8333, 0.5454], ["C", 0.6667, 1.0, 0.5454], ["C", 0.8333, 0.3333, 0.5454], ["C", 0.0, 0.6667, 0.5454], ["C", 0.0, 0.1667, 0.5454], ["Si", 0.1667, 0.5, 0.5028], ["Si", 0.3333, 0.8333, 0.5028], ["Si", 0.1667, 1.0, 0.5028], ["Si", 0.3333, 0.3333, 0.5028], ["Si", 0.5, 0.6667, 0.5028], ["Si", 0.5, 0.1667, 0.5028], ["Si", 0.6667, 0.5, 0.5028], ["Si", 0.8333, 0.8333, 0.5028], ["Si", 0.6667, 1.0, 0.5028], ["Si", 0.8333, 0.3333, 0.5028], ["Si", 0.0, 0.6667, 0.5028], ["Si", 0.0, 0.1667, 0.5028], ["C", 0.1667, 0.6667, 0.4886], ["C", 0.3333, 0.0, 0.4886], ["C", 0.1667, 0.1667, 0.4886], ["C", 0.3333, 0.5, 0.4886], ["C", 0.5, 0.8333, 0.4886], ["C", 0.5, 0.3333, 0.4886], ["C", 0.6667, 0.6667, 0.4886], ["C", 0.8333, 0.0, 0.4886], ["C", 0.6667, 0.1667, 0.4886], ["C", 0.8333, 0.5, 0.4886], ["C", 0.0, 0.8333, 0.4886], ["C", 0.0, 0.3333, 0.4886], ["Si", 0.1667, 0.6667, 0.4462], ["Si", 0.3333, 0.0, 0.4462], ["Si", 0.1667, 0.1667, 0.4462], ["Si", 0.3333, 0.5, 0.4462], ["Si", 0.5, 0.8333, 0.4462], ["Si", 0.5, 0.3333, 0.4462], ["Si", 0.6667, 0.6667, 0.4462], ["Si", 0.8333, 0.0, 0.4462], ["Si", 0.6667, 0.1667, 0.4462], ["Si", 0.8333, 0.5, 0.4462], ["Si", 0.0, 0.8333, 0.4462], ["Si", 0.0, 0.3333, 0.4462], ["C", 1.0, 0.5, 0.4322], ["C", 0.1667, 0.8333, 0.4322], ["C", 0.0, 0.0, 0.4322], ["C", 0.1667, 0.3333, 0.4322], ["C", 0.3333, 0.6667, 0.4322], ["C", 0.3333, 0.1667, 0.4322], ["C", 0.5, 0.5, 0.4322], ["C", 0.6667, 0.8333, 0.4322], ["C", 0.5, 1.0, 0.4322], ["C", 0.6667, 0.3333, 0.4322], ["C", 0.8333, 0.6667, 0.4322], ["C", 0.8333, 0.1667, 0.4322], ["Si", 1.0, 0.5, 0.3896], ["Si", 0.1667, 0.8333, 0.3896], ["Si", 0.0, 0.0, 0.3896], ["Si", 0.1667, 0.3333, 0.3896], ["Si", 0.3333, 0.6667, 0.3896], ["Si", 0.3333, 0.1667, 0.3896], ["Si", 0.5, 0.5, 0.3896], ["Si", 0.6667, 0.8333, 0.3896], ["Si", 0.5, 1.0, 0.3896], ["Si", 0.6667, 0.3333, 0.3896], ["Si", 0.8333, 0.6667, 0.3896], ["Si", 0.8333, 0.1667, 0.3896], ["C", 0.1667, 0.6667, 0.3754], ["C", 0.3333, 0.0, 0.3754], ["C", 0.1667, 0.1667, 0.3754], ["C", 0.3333, 0.5, 0.3754], ["C", 0.5, 0.8333, 0.3754], ["C", 0.5, 0.3333, 0.3754], ["C", 0.6667, 0.6667, 0.3754], ["C", 0.8333, 0.0, 0.3754], ["C", 0.6667, 0.1667, 0.3754], ["C", 0.8333, 0.5, 0.3754], ["C", 0.0, 0.8333, 0.3754], ["C", 0.0, 0.3333, 0.3754], ["H", 0.1667, 0.6667, 0.3514], ["H", 0.3333, 0.0, 0.3514], ["H", 0.1667, 0.1667, 0.3514], ["H", 0.3333, 0.5, 0.3514], ["H", 0.5, 0.8333, 0.3514], ["H", 0.5, 0.3333, 0.3514], ["H", 0.6667, 0.6667, 0.3514], ["H", 0.8333, 0.0, 0.3514], ["H", 0.6667, 0.1667, 0.3514], ["H", 0.8333, 0.5, 0.3514], ["H", 0.0, 0.8333, 0.3514], ["H", 0.0, 0.3333, 0.3514], ["Si", 0.9981, 0.5017, 0.0006], ["Si", 0.1678, 0.8331, 0.999], ["Si", 0.9981, 0.9989, 0.0008], ["Si", 0.1666, 0.3338, 0.0012], ["Si", 0.3324, 0.6656, 0.9994], ["Si", 0.335, 0.1665, 0.9996], ["Si", 0.501, 0.5011, 0.9988], ["Si", 0.6656, 0.8317, 0.9992], ["Si", 0.4978, 0.9978, 0.9991], ["Si", 0.6644, 0.3302, 0.9989], ["Si", 0.8324, 0.6702, 0.0003], ["Si", 0.8305, 0.1637, 0.0006], ["C", 0.1664, 0.6664, 0.0138], ["C", 0.3335, 0.0002, 0.0137], ["C", 0.1678, 0.167, 0.014], ["C", 0.3343, 0.4998, 0.0138], ["C", 0.4991, 0.8327, 0.0132], ["C", 0.5003, 0.334, 0.013], ["C", 0.6649, 0.6661, 0.0142], ["C", 0.8312, 0.9983, 0.0142], ["C", 0.6644, 0.165, 0.0137], ["C", 0.8302, 0.4998, 0.0135], ["C", 0.0011, 0.8333, 0.0139], ["C", 0.9986, 0.333, 0.0139], ["Si", 0.1667, 0.6668, 0.0563], ["Si", 0.3333, 1.0, 0.0562], ["Si", 0.1672, 0.1667, 0.0565], ["Si", 0.334, 0.5001, 0.0564], ["Si", 0.4999, 0.8333, 0.056], ["Si", 0.5002, 0.3337, 0.0561], ["Si", 0.666, 0.6663, 0.0564], ["Si", 0.8324, 0.9993, 0.0565], ["Si", 0.6658, 0.1662, 0.0563], ["Si", 0.8323, 0.4998, 0.0563], ["Si", 0.0004, 0.8331, 0.0564], ["Si", 0.9997, 0.3332, 0.0566], ["C", 0.1667, 0.5, 0.0706], ["C", 0.3333, 0.8333, 0.0706], ["C", 0.1667, 1.0, 0.0706], ["C", 0.3333, 0.3333, 0.0706], ["C", 0.5, 0.6667, 0.0706], ["C", 0.5, 0.1667, 0.0706], ["C", 0.6667, 0.5, 0.0706], ["C", 0.8333, 0.8333, 0.0706], ["C", 0.6667, 1.0, 0.0706], ["C", 0.8333, 0.3333, 0.0706], ["C", 0.0, 0.6667, 0.0706], ["C", 0.0, 0.1667, 0.0706], ["Si", 0.1667, 0.5, 0.1132], ["Si", 0.3333, 0.8333, 0.1132], ["Si", 0.1667, 1.0, 0.1132], ["Si", 0.3333, 0.3333, 0.1132], ["Si", 0.5, 0.6667, 0.1132], ["Si", 0.5, 0.1667, 0.1132], ["Si", 0.6667, 0.5, 0.1132], ["Si", 0.8333, 0.8333, 0.1132], ["Si", 0.6667, 1.0, 0.1132], ["Si", 0.8333, 0.3333, 0.1132], ["Si", 0.0, 0.6667, 0.1132], ["Si", 0.0, 0.1667, 0.1132], ["C", 0.1667, 0.6667, 0.1274], ["C", 0.3333, 0.0, 0.1274], ["C", 0.1667, 0.1667, 0.1274], ["C", 0.3333, 0.5, 0.1274], ["C", 0.5, 0.8333, 0.1274], ["C", 0.5, 0.3333, 0.1274], ["C", 0.6667, 0.6667, 0.1274], ["C", 0.8333, 0.0, 0.1274], ["C", 0.6667, 0.1667, 0.1274], ["C", 0.8333, 0.5, 0.1274], ["C", 0.0, 0.8333, 0.1274], ["C", 0.0, 0.3333, 0.1274], ["Si", 0.1667, 0.6667, 0.1698], ["Si", 0.3333, 0.0, 0.1698], ["Si", 0.1667, 0.1667, 0.1698], ["Si", 0.3333, 0.5, 0.1698], ["Si", 0.5, 0.8333, 0.1698], ["Si", 0.5, 0.3333, 0.1698], ["Si", 0.6667, 0.6667, 0.1698], ["Si", 0.8333, 0.0, 0.1698], ["Si", 0.6667, 0.1667, 0.1698], ["Si", 0.8333, 0.5, 0.1698], ["Si", 0.0, 0.8333, 0.1698], ["Si", 0.0, 0.3333, 0.1698], ["C", 1.0, 0.5, 0.1838], ["C", 0.1667, 0.8333, 0.1838], ["C", 0.0, 0.0, 0.1838], ["C", 0.1667, 0.3333, 0.1838], ["C", 0.3333, 0.6667, 0.1838], ["C", 0.3333, 0.1667, 0.1838], ["C", 0.5, 0.5, 0.1838], ["C", 0.6667, 0.8333, 0.1838], ["C", 0.5, 1.0, 0.1838], ["C", 0.6667, 0.3333, 0.1838], ["C", 0.8333, 0.6667, 0.1838], ["C", 0.8333, 0.1667, 0.1838], ["Si", 1.0, 0.5, 0.2264], ["Si", 0.1667, 0.8333, 0.2264], ["Si", 0.0, 0.0, 0.2264], ["Si", 0.1667, 0.3333, 0.2264], ["Si", 0.3333, 0.6667, 0.2264], ["Si", 0.3333, 0.1667, 0.2264], ["Si", 0.5, 0.5, 0.2264], ["Si", 0.6667, 0.8333, 0.2264], ["Si", 0.5, 1.0, 0.2264], ["Si", 0.6667, 0.3333, 0.2264], ["Si", 0.8333, 0.6667, 0.2264], ["Si", 0.8333, 0.1667, 0.2264], ["C", 0.1667, 0.6667, 0.2406], ["C", 0.3333, 0.0, 0.2406], ["C", 0.1667, 0.1667, 0.2406], ["C", 0.3333, 0.5, 0.2406], ["C", 0.5, 0.8333, 0.2406], ["C", 0.5, 0.3333, 0.2406], ["C", 0.6667, 0.6667, 0.2406], ["C", 0.8333, 0.0, 0.2406], ["C", 0.6667, 0.1667, 0.2406], ["C", 0.8333, 0.5, 0.2406], ["C", 0.0, 0.8333, 0.2406], ["C", 0.0, 0.3333, 0.2406], ["H", 0.1667, 0.6667, 0.2646], ["H", 0.3333, 0.0, 0.2646], ["H", 0.1667, 0.1667, 0.2646], ["H", 0.3333, 0.5, 0.2646], ["H", 0.5, 0.8333, 0.2646], ["H", 0.5, 0.3333, 0.2646], ["H", 0.6667, 0.6667, 0.2646], ["H", 0.8333, 0.0, 0.2646], ["H", 0.6667, 0.1667, 0.2646], ["H", 0.8333, 0.5, 0.2646], ["H", 0.0, 0.8333, 0.2646], ["H", 0.0, 0.3333, 0.2646], ["O", 0.6629, 0.8419, 0.656], ["Zn", 0.8198, 0.3995, 0.8144], ["O", 0.4669, 0.364, 0.7607], ["O", 0.0152, 0.5139, 0.6536], ["O", 0.9022, 0.3038, 0.8397], ["O", 0.1314, 0.4601, 0.9114], ["O", 0.8418, 0.1712, 0.6533], ["Hf", 0.6858, 0.6943, 0.9319], ["O", 0.755, 0.1311, 0.7846], ["Zn", 0.6656, 0.4841, 0.6745], ["O", 0.5572, 0.8884, 0.7665], ["O", 0.8264, 0.6749, 0.9634], ["Hf", 0.3136, 0.9473, 0.9285], ["O", 0.4579, 0.7113, 0.8498], ["O", 0.9882, 0.499, 0.9637], ["O", 0.8149, 0.606, 0.761], ["O", 0.7319, 0.8483, 0.8212], ["Hf", 0.6701, 0.1223, 0.9303], ["O", 0.3122, 0.5886, 0.7736], ["Zn", 0.5039, 0.1625, 0.6711], ["Zn", 0.0168, 0.7445, 0.8412], ["O", 0.5343, 0.5514, 0.8197], ["O", 0.173, 0.3218, 0.6531], ["Hf", 0.5122, 0.3365, 0.925], ["O", 0.5015, 0.3529, 0.878], ["Hf", 0.6611, 0.8724, 0.8699], ["Zn", 0.4756, 0.2023, 0.8513], ["O", 0.1394, 0.717, 0.7644], ["Zn", 0.9878, 0.3395, 0.9431], ["O", 0.6175, 0.9565, 0.9045], ["O", 0.8484, 0.3876, 0.7144], ["Hf", 0.3498, 0.7826, 0.7459], ["O", 0.7213, 0.0607, 0.7108], ["O", 0.8347, 0.5875, 0.8263], ["O", 0.3406, 0.4472, 0.7113], ["O", 0.3629, 0.9809, 0.7613], ["O", 0.0314, 0.1455, 0.8112], ["O", 0.4956, 0.6141, 0.9039], ["O", 0.9946, 0.9939, 0.6539], ["O", 0.3397, 0.17, 0.962], ["Zn", 0.4936, 0.626, 0.687], ["Zn", 0.6116, 0.5405, 0.7433], ["Hf", 0.5072, 0.7232, 0.8006], ["O", 0.8253, 0.1639, 0.9635], ["O", 0.505, 0.0072, 0.6524], ["O", 0.6014, 0.9935, 0.8365], ["Zn", 0.1468, 0.8956, 0.7664], ["O", 0.3563, 0.018, 0.8301], ["Hf", 0.8386, 0.1036, 0.8221], ["O", 0.7013, 0.5175, 0.9174], ["O", 0.3074, 0.8383, 0.8928], ["O", 0.1459, 0.6706, 0.8366], ["O", 0.3235, 0.3346, 0.9183], ["O", 0.8275, 0.6591, 0.6536], ["Hf", 0.9598, 0.569, 0.7412], ["Zn", 0.8405, 0.5124, 0.9434], ["O", 0.3284, 0.1564, 0.6508], ["O", 0.0316, 0.1625, 0.9065], ["Zn", 0.8654, 0.7607, 0.6938], ["Hf", 0.3423, 0.8307, 0.8485], ["O", 0.1684, 0.837, 0.6518], ["Hf", 0.4104, 0.4637, 0.8588], ["O", 0.5036, 0.5048, 0.9608], ["Zn", 0.5057, 0.3691, 0.8022], ["O", 0.4918, 0.284, 0.7002], ["O", 0.3287, 0.8674, 0.7048], ["O", 0.5011, 0.1453, 0.914], ["O", 0.4966, 0.9999, 0.9618], ["Hf", 0.3164, 0.5161, 0.9316], ["O", 0.605, 0.2617, 0.814], ["Zn", 0.1378, 0.5804, 0.7974], ["O", 0.1768, 0.0058, 0.9128], ["Zn", 0.1495, 0.9791, 0.675], ["O", 0.4837, 0.4779, 0.6538], ["O", 0.7877, 0.8148, 0.8957], ["O", 0.2119, 0.1191, 0.7076], ["Zn", 0.0539, 0.092, 0.7372], ["O", 0.0143, 0.7138, 0.7052], ["O", 0.0015, 0.0066, 0.9646], ["Hf", 0.5317, 0.0478, 0.7938], ["O", 0.68, 0.3331, 0.6524], ["O", 0.3272, 0.6709, 0.6546], ["O", 0.2066, 0.1019, 0.7679], ["O", 0.6421, 0.7062, 0.7688], ["O", 0.1657, 0.5828, 0.7202], ["Zn", 0.6891, 0.8639, 0.7364], ["O", 0.0154, 0.2494, 0.7396], ["Hf", 0.1653, 0.0779, 0.8164], ["Zn", 0.9861, 0.9754, 0.8855], ["O", 0.857, 0.0612, 0.8655], ["O", 0.6638, 0.6127, 0.7039], ["O", 0.8389, 0.2841, 0.9084], ["O", 0.0025, 0.8652, 0.7961], ["O", 0.8822, 0.927, 0.7166], ["Hf", 0.4096, 0.1809, 0.7406], ["O", 0.4974, 0.762, 0.7152], ["O", 0.3785, 0.8172, 0.8029], ["O", 0.3351, 0.2701, 0.83], ["O", 0.6599, 0.3226, 0.9612], ["O", 0.0723, 0.9395, 0.8518], ["Hf", 0.0052, 0.3016, 0.879], ["O", 0.9442, 0.4342, 0.7764], ["O", 0.1821, 0.8367, 0.9626], ["O", 0.6676, 0.8218, 0.9625], ["O", 0.3317, 0.6544, 0.9629], ["O", 0.2065, 0.3961, 0.8603], ["Hf", 0.1754, 0.6895, 0.6823], ["Zn", 0.2003, 0.4344, 0.7412], ["Hf", 0.8048, 0.2166, 0.7422], ["O", 0.1662, 0.3344, 0.9635], ["Hf", 0.797, 0.7122, 0.7989], ["O", 0.6, 0.1943, 0.7523], ["Zn", 0.8636, 0.3397, 0.6736], ["Hf", 0.1533, 0.1468, 0.9377], ["Zn", 0.8404, 0.0139, 0.6786], ["Zn", 0.5369, 0.9112, 0.6854], ["Hf", 0.3089, 0.3065, 0.6812]]}, "definitions": "The barrier for holes is the channel's valence edge less the insulator's, and that for electrons is the insulator's conduction edge less the channel's. By our own rule, the glass's valence edge passes over one filled level for every 20 anions, which in oxides usually puts it 0.2 to 0.7 eV under the highest, and with nitrogen can put it further. Its conduction edge passes over up to as many empty levels that are spread over fewer than ten atoms.", "run_times": ["r²SCAN and HSE06 on the channel's crystal (8 atoms): 8 s on 16 vCPUs (Intel Xeon).", "melt, quench and vibrations of the glass with PET-MAD, 6 runs (115 atoms): 2,592 to 3,859 s each on 4 vCPUs (AMD EPYC).", "r²SCAN relaxation of the glass in the DFT code, 6 runs (115 atoms): 152 to 586 s each on 16 vCPUs (AMD EPYC, Intel Xeon).", "levels of the glass in the DFT code, once with HSE06 and twice with dielectric-dependent PBE0, 6 runs (115 atoms): 566 to 1,072 s each on 16 vCPUs (AMD EPYC, Intel Xeon).", "melt and quench of the insulator on the channel with PET-MAD, 10 runs (285 atoms): 854 to 1,776 s each on 16 vCPUs (AMD EPYC, Intel Xeon).", "r²SCAN relaxation of the stack in the DFT code, 10 runs (381 atoms): 291 to 664 s each on 16 vCPUs (Intel Xeon)."]}